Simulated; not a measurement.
{"formula": "Pt9ZnSn2", "space_group": "P4/mmm", "property": "orbital make-up of the electronic states", "method": {"name": "r²SCAN, with Löwdin's projections of the states", "program": "our DFT code", "known_error": "In our tests on 61 crystals, our DFT code and VASP agreed within 0.05 eV on a centre and 1 point on a share nine times in ten, but another choice of orbitals often changes a share by 10 to 60% of itself, and typically moves a centre by 0.1 eV, or by 0.3 for an early metal's d and 0.7 for a metal's p."}, "notes": ["Our DFT code projects the states on free atoms' orbitals, made orthogonal by Löwdin's method, and our own script averages over energy, so counts and shares are approximate.", "A shell's centre is the mean energy of the middle 80% of its filled states, over all its element's atoms, and its marks are the means around their 10% and 90% points. Its count includes its share of the bonds, so a formally empty shell has one too.", "In our tests against measurement (in arXiv:1505.05245 and arXiv:2007.11150), r²SCAN put the d states of Zn and Cd 1.6 to 3.2 eV too high.", "Energies are from the Fermi level, and states are counted down to −12 eV, or −17 for Zn 3d, Sn 5s and Sn 5p. A shell may have gaps between its marks, so its centre is a mean and needn't be a level. Weight in a distant band can pull a mark far out, and the centre too.", "Densities of states are of both spins, and are converged to about 5%, except beside narrow peaks and in dips. Those at the Fermi level are averaged over about 0.1 eV, so beside a steep edge they take in its tail.", "The rest of the states lies in shells that aren't named, such as most elements' outer s, or in no orbital, as between the atoms. Most metals' empty p shells aren't projected on, so their neighbours' counts and shares take in part of that weight.", "These states are calculated without spin–orbit coupling, which would split Pt 5d and Sn 5p."], "structure": {"cell": {"a": 3.983, "c": 11.934}, "sites": [["Pt", "1a", 0, 0, 0], ["Pt", "2e", 0, 0.5, 0.5], ["Pt", "2g", 0, 0, 0.331], ["Pt", "4i", 0, 0.5, 0.1584], ["Zn", "1c", 0.5, 0.5, 0], ["Sn", "2h", 0.5, 0.5, 0.326]], "relaxed_in": "r²SCAN", "starting_structure": "a calculated one from the Alexandria database"}, "values": {"filled_shells": {"Pt 5d": {"electrons_per_atom": 9.0, "centre_eV": -3.31, "lower_mark_eV": -5.8, "upper_mark_eV": -1.0}, "Zn 3d": {"electrons_per_atom": 10.0, "centre_eV": -6.94, "lower_mark_eV": -7.3, "upper_mark_eV": -5.6}, "Sn 5s": {"electrons_per_atom": 1.5, "centre_eV": -7.87, "lower_mark_eV": -10.6, "upper_mark_eV": -0.8}, "Sn 5p": {"electrons_per_atom": 2.5, "centre_eV": -5.21, "lower_mark_eV": -7.7, "upper_mark_eV": -1.8}}, "states_at_the_fermi_level_per_eV_per_atom": 0.58, "mean_states_per_eV_per_atom_in_ranges_from_the_fermi_level": {"−1.5 to 0 eV": 0.9, "−0.3 to 0 eV": 0.66, "0 to 0.3 eV": 0.44, "0 to 1.5 eV": 0.31}, "shares_at_the_fermi_level_percent": {"Pt 5d": 89, "Sn 5p": 2, "Sn 5s": 1, "the rest": 7}, "states_at_the_fermi_level_per_eV_per_atom_of_its_element": {"Pt 5d": 0.69, "Zn 3d": 0.007, "Sn 5s": 0.048, "Sn 5p": 0.061}}, "ground_state": {"method": "r²SCAN", "program": "our DFT code", "energy_above_hull_meV_per_atom": 0, "magnetic_order": "none"}, "notes_on_the_results": {"notes": ["Within 1.5 eV of the Fermi level the density of states, per eV and atom and averaged over about 0.1 eV, is highest (1.39) at −1.45 eV. Within 1.5 eV of the Fermi level it is lowest (0.087) at +0.65 eV.", "The remaining notes are on the crystal's structure and ground state.", "Spin–orbit coupling takes the ground state's density of states at the Fermi level from 0.58 to 0.44 per eV per atom."]}, "run_times": {"this_property": ["Our DFT code, r²SCAN single point with density of states (12 atoms, 243 k-points, 1,734-point k-mesh for the density of states): 15 s on 16 vCPUs (AMD EPYC)."]}}